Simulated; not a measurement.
{"formula": "BiNi2Te3", "space_group": "C2/m", "property": "one free layer's structure and bands, and the energy to peel it off the crystal", "method": {"name": "r²SCAN+rVV10", "program": "dft", "known_error": "In our tests its exfoliation energies lay within the wide scatter of measurements for three crystals and 35% under the one measurement for a fourth, and of gapless layers only graphene has been compared, whose work function it put 0.3 eV too low."}, "notes": ["Energies are for each Å² that the layer has in the crystal.", "The layer's values leave out spin–orbit coupling.", "The layer was relaxed with about 14 Å of vacuum between its images, keeping its symmetry, and wasn't tested for distortions or unstable vibrations. Its cell is converged to about 0.3% by its stress, with any steps made between relaxations in fixed cells.", "The space group and the ground state are the bulk crystal's, as are the sizes of the errors in the later notes, though their warnings about the method hold for the layer too."], "caution": "Some of these results are doubtful; see the notes after them.", "values": {"exfoliation_energy_meV_per_Å2": 37.0, "exfoliation_energy_meV_per_atom": 159, "layer_band_gap_eV": 0.0, "layer_states_at_fermi_level_per_eV_per_atom": 0.39, "layer_work_function_eV": 4.6, "layer_magnetic_order": "none", "layer_thickness_between_outermost_nuclei_Å": 2.94, "layer_strain_when_freed_percent": {"least": -3.4, "greatest": -2.0}, "layer_spacing_in_the_crystal_Å": 5.46, "shortest_contact_between_layers_Å": 3.49}, "structure": {"free_layer": {"layer_group_in_its_standard_setting": "p2_1/m11", "cell": {"a": 3.772, "b": 12.921, "gamma": 90.0}, "columns": ["element", "x", "y", "height_Å"], "atoms": [["Bi", 0.75, 0.209, -1.314], ["Bi", 0.25, 0.791, 1.314], ["Ni", 0.75, 0.8803, -0.122], ["Ni", 0.25, 0.6158, -0.047], ["Ni", 0.75, 0.3842, 0.047], ["Ni", 0.25, 0.1197, 0.122], ["Te", 0.25, 0.4453, -1.472], ["Te", 0.25, 0.9668, -1.439], ["Te", 0.75, 0.7062, -1.27], ["Te", 0.25, 0.2938, 1.27], ["Te", 0.75, 0.0332, 1.439], ["Te", 0.75, 0.5547, 1.472]], "relaxed_in": "r²SCAN+rVV10"}, "bulk_crystal": {"cell": {"a": 12.873, "b": 3.85, "c": 12.732, "beta": 117.04}, "sites": [["Bi", "4i", 0.1072, 0, 0.2324], ["Ni", "4i", 0.1254, 0, 0.8841], ["Ni", "4i", 0.3701, 0, 0.6132], ["Te", "4i", 0.1509, 0, 0.5266], ["Te", "4i", 0.3525, 0, 0.9745], ["Te", "4i", 0.4101, 0, 0.2608]], "relaxed_in": "r²SCAN+rVV10", "starting_structure": "a guess, made by putting other elements into another crystal's structure, and relaxing or resizing it with learned potentials"}}, "ground_state": {"method": "r²SCAN+rVV10", "program": "dft", "energy_above_hull_meV_per_atom": 0, "magnetic_order": "none"}, "notes_on_the_results": {"notes": ["The shortest contact between the crystal's layers is Bi–Te, which may be partly a chemical bond, unlike those in the van der Waals crystals of our tests."]}, "run_times": {"this_property": ["r²SCAN+rVV10 single point, 15 runs (12 atoms): from 27 s (75 k-points, spin-polarised, cell with vacuum) to 3.5 min (900 k-points) on 16 vCPUs, summing to 22 min.", "r²SCAN+rVV10 relaxation in a fixed cell, 7 runs (12 atoms, 75 k-points, cell with vacuum): from 25 s (4 steps) to 74 s (7 steps) on 16 vCPUs (Intel Xeon), summing to 4.5 min.", "r²SCAN+rVV10 single point with band energies (12 atoms, 75 k-points, bands at 104 k-points, cell with vacuum): 78 s on 16 vCPUs (Intel Xeon).", "Together these used 7.4 vCPU-hours."]}}